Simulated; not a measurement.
{"formula": "In5Te6", "space_group": "C2/m", "property": "barrier to an atom's migration", "of": {"atom": "Te", "mechanism": "vacancy", "path": "the easiest that leads in all three directions"}, "method": {"name": "r²SCAN+rVV10 in a supercell, on paths from nudged elastic bands in the learned potential PET-MAD", "program": "The DFT code, with UPET 0.3.1 and ASE 3.30 for the paths", "known_error": ""}, "notes": ["The barrier is the least energy, above the lowest form of one isolated vacancy, at which the hops that were found join into one network in three directions. The energy to make the vacancy, its binding to other defects, and zero-point motion are left out.", "The supercell has 55 atoms and repeats every 12.2 Å, with the crystal's lattice held. The vacancy is neutral, since the crystal is a metal.", "The potential's own figures and the size corrections come from structures that the learned potential PET-MAD relaxed and DFT didn't. The potential was trained on r²SCAN.", "Each energy has its own size correction, for the strain between the defect and its periodic copies, which the potential finds in a cell of 275 atoms.", "An element's sites are numbered in the order in which the structure lists them.", "The search follows a limited number of forms and hops, and can miss a lower path.", "Fixed settings of the search for hops, unless a run says otherwise: BFGS relaxes the defect's forms to 0.015 eV/Å or for 150 steps, whichever comes first. Each hop is first relaxed halfway along, in up to 5 of the roomiest ways past the atoms in between. Only hops that may bear on a barrier, and a few more, get a band, by one of those ways. Another way gets one only if its middle lies below that band's top, so a lower way can be missed. A band starts with 5 to 9 images between its ends, and has springs of 1 eV/Å² and the improved tangent. FIRE moves it to 0.3 eV/Å or for 25 steps, and then, with its top image climbing and looser limits for the others, to 0.04 eV/Å or for 80 steps. A band that passes a resting place is split there. A top image that hasn't settled is then moved on its own, by BFGS. A hop is given up if its ends relax to other places, if over 0.12 eV/Å is left on its top image, or if an atom jumps over 2.2 Å between images. In a larger cell BFGS relaxes each form and saddle to 0.01 eV/Å or for 110 steps, with a saddle kept from moving along its unstable mode, or along its band if none is found. It counts as lost there if its fastest atom's distance to one of its 4 nearest neighbours changes by over 0.3 Å. Any band still running 120 minutes into the search is stopped, and so is any relaxation at 180 minutes.", "Fixed settings of the denser bands in PET-MAD: up to 12 hops that still have no saddle, and may decide the easiest path or the barrier that was asked for, get such bands from two starts, and keep the lower. Those have 7 to 35 images between their ends, whatever number the run has set, and springs of 5 eV/Å². FIRE moves them whole for up to 250 steps, and only then do their top images climb, by BFGS. They are given up 220 minutes into the search, and in this potential the search's other two limits on time are 180 minutes longer than usual.", "Fixed settings of DFT's correction of a hop: it takes up to 10 quasi-Newton steps, which start from the potential's force constants and move no atom over 0.2 Å. They end once the next is predicted to change the energy by under 0.02 eV, or 0.06 after the last that is allowed, and that change is added. A saddle whose first forces reach 0.15 eV/Å (rms) is also tested by a step off it, if any step is left.", "The values leave out spin–orbit coupling."], "caution": "Some of these results are doubtful; see the notes after them.", "structure": {"cell": {"a": 7.425, "b": 12.85, "c": 7.451, "beta": 109.83}, "sites": [["In", "2a", 0, 0, 0], ["In", "4g", 0, 0.3232, 0], ["In", "4h", 0, 0.1628, 0.5], ["Te", "4i", 0.2534, 0, 0.7567], ["Te", "8j", 0.2461, 0.3357, 0.746]], "relaxed_in": "r²SCAN+rVV10", "starting_structure": "a calculated one from the Alexandria database"}, "values": {"barrier_in_all_three_directions_eV": 1.61, "hops_calculated_in_DFT": [{"between": "Te2 and Te2", "length_Å": 4.21, "direction": "along [101]", "saddle_above_the_lowest_form_eV": 1.37}, {"between": "Te1 and Te2", "length_Å": 4.26, "direction": "in the bc plane", "saddle_above_the_lowest_form_eV": 1.37}, {"between": "Te1 and Te2", "length_Å": 4.25, "saddle_above_the_lowest_form_eV": 1.41}, {"between": "Te1 and Te2", "length_Å": 4.3, "direction": "in the bc plane", "saddle_above_the_lowest_form_eV": 1.46}, {"between": "Te1 and Te1", "length_Å": 4.19, "direction": "along [101]", "saddle_above_the_lowest_form_eV": 1.47}, {"between": "Te1 and Te2", "length_Å": 4.29, "saddle_above_the_lowest_form_eV": 1.59}, {"between": "Te1 and Te2", "length_Å": 4.32, "direction": "along b", "saddle_above_the_lowest_form_eV": 1.61}, {"between": "Te2 and Te2", "length_Å": 4.32, "direction": "in the ab plane", "saddle_above_the_lowest_form_eV": 1.62}, {"between": "Te2 and Te2", "length_Å": 4.34, "direction": "along [101]", "saddle_above_the_lowest_form_eV": 1.67}, {"between": "Te1 and Te1", "length_Å": 4.36, "direction": "along [101]", "saddle_above_the_lowest_form_eV": 1.67}, {"between": "Te2 and Te2", "length_Å": 4.29, "saddle_above_the_lowest_form_eV": 1.87}], "neighbours_of_the_moving_atom": {"at_the_limiting_saddle": "3 In at 2.75 to 3.18 Å, 1 more In at 3.35 Å and 4 Te at 3.61 to 4.21 Å", "nearest_other_atom_there": "In at 4.06 Å", "nearest_In_there_had_they_not_moved": "2.17 to 3.37 Å", "nearest_In_when_it_is_on_its_lattice_site": "5 at 2.98 to 3.06 Å"}, "size_correction_in_the_barrier_eV": -0.1, "by_the_learned_potential_alone": {"barrier_in_all_three_directions_eV": 1.46, "energies_along_the_limiting_hop_without_size_correction_eV": [0.12, 0.32, 0.73, 1.31, 1.56, 1.35, 0.88, 0.45, 0.29], "limiting_hop_bows_by_Å": 0.5}}, "ground_state": {"method": "r²SCAN+rVV10", "program": "dft", "energy_above_hull_meV_per_atom": 26, "magnetic_order": "none"}, "notes_on_the_results": {"notes": ["As the potential relaxes it, without DFT, the vacancy is lowest at Te1 (1 atom of In has moved 1.2 Å). It is 0.21 eV higher at Te2 (1 atom of In has moved 1.4 Å).", "On the potential's vacancy and saddle, r²SCAN+rVV10 found forces of 0.07 eV/Å (rms). Relaxing them in r²SCAN+rVV10 moved atoms by up to 0.15 Å. That took 1 step for the vacancy and 1 step for the saddle.", "Of 21 candidate hops, the potential has a finished band for 15. With no correction for the cell's size, it has the limiting hop's top at 1.56 eV. The lowest hop that this calculation left to the potential is one from Te2 to Te2, of 4.22 Å along b, with its top at 1.36 eV. Those with no finished band include one from Te1 to Te1, of 6.13 Å along [1 0 −1], whose roughly relaxed middle lies at 1.96 eV.", "The easiest path, which crosses the crystal along c, takes 1.41 eV, by a calculation that rests partly on structures which only the potential relaxed.", "To the potential this lattice is squeezed, with a mean pressure of 0.8 GPa, which can shift its own values.", "In the supercell the potential has 1.29 eV for the saddle that limits its own easiest path, and on the same structures, with no atom moved, a second potential, PET-OMat, has 0.98 eV."]}, "run_times": {"this_property": ["The learned potential PET-MAD, relaxations and nudged elastic bands for a vacancy's hops, then single points of the smaller cell in PET-OMat (54 atoms, at least 15 paths, minima and saddles relaxed again with 274 atoms): 77 min on 16 vCPUs (AMD EPYC).", "The learned potential PET-MAD, finite-difference Hessian to precondition DFT's steps, 12 runs (54 atoms): 30 to 53 s each on 4 vCPUs (AMD EPYC), summing to 9.1 min.", "r²SCAN+rVV10 single point, 27 runs (54 atoms, 48 k-points): 79 s to 2.8 min each on 16 vCPUs (AMD EPYC), summing to 57 min.", "Together these used 36 vCPU-hours."]}}